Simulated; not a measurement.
{"material": "amorphous SiO₂/largely crystalline HfO₂ with an oxide layer of 75% Ce and 25% Dy", "family": "dipole layers between amorphous silica and largely crystalline hafnia", "design": {"dopant": "Ce", "codopant": "Dy", "share": 25}, "added_cations_1e14_per_cm2": {"Ce": 5.44, "Dy": 1.81}, "method": "Learned potentials made this structure. NEP89 quenched the two films, and PET-MAD relaxed them, and then, with every mass set to 25 u, melted the middle of the stack at 5000 K, held it at 3200 K for 4.5 ps, cooled it to 1400 K in 9 ps and then to 100 K, and relaxed it. r²SCAN in our DFT code at 500 eV (PAW, Γ point, dipole correction) then relaxed it for up to 12 steps, towards 0.12 eV/Å. Atoms tagged 0 stayed where the potentials put them, and those tagged 2 moved as one body. The undoped stacks' and crystalline oxides' values were calculated beforehand in our DFT code, with the same PAW files. A threshold shift is the vacuum step of a blank, which is the same stack with a layer of HfO₂, less this stack's. The learned potential is poor for open 4f shells, so it melted Y in place of Dy, and only the DFT relaxation tells the two apart. There Dy is trivalent, with its 4f electrons held in the core, so their levels are left out of the gap.", "check_against_measurements": "This method missed its check: for six elements, differences between mean shifts were 0.32 V off, where 0.25 was allowed and predicting no change gives 0.44. That supports a large change's direction, and not its size. The other quantities are unchecked. No measured shift was compared for Ce. Measured with Dy alone, in other stacks: about −0.25 V from a 1 nm cap, of which an unknown share reached the interface (Van Elshocht et al., Journal of Vacuum Science and Technology B 27, 209, 2009).", "limits": "There is no silicon channel, gate metal or fixed charge, and the layer was put at the interface by hand. The potentials have no explicit long-range electrostatics. PET-MAD's energies favour large dipoles more than r²SCAN's do, so it probably exaggerates differences between layers. The slab's free faces can set its gap. The melt's height is fixed by an assumed volume for each oxide, which the added thickness mostly repeats.", "note": "This is one small glass. Its step scatters from glass to glass by 0.6 to 1.2 V, depending on the layer, so only the mean of many is a prediction. A state's shares are as our DFT code divides it among the atoms, and another division would give other shares.", "caution": "Some of these results are doubtful; see the notes after them.", "zero_of_the_shifts": "The blank only adds HfO₂ to HfO₂, which should shift nothing, yet its vacuum step lies 0.26 ± 0.05 V from that of the stack with no layer, for an unknown cause. So the zero of these shifts is unsure by about that much, and those from the blank were mostly more negative than the measured ones.", "threshold_shift_of_all_cells_V": {"mean": -0.391, "standard_error": 0.057, "cells": 126, "mean_from_the_stack_with_no_layer": -0.13}, "r2SCAN": {"vacuum_step_hafnia_less_silica_eV": -1.111, "slab_gap_eV": 1.147, "highest_filled_state_shares": {"Si": 0.0, "O": 0.95, "Hf": 0.04, "Ce": 0.0, "Dy": 0.0}, "lowest_empty_state_shares": {"Si": 0.0, "O": 0.03, "Hf": 0.0, "Ce": 0.97, "Dy": 0.0}, "threshold_shift_V": -0.285, "largest_force_left_eV_per_angstrom": 0.109, "dopants": {"Ce": {"effective_coordination_number": 4.58, "oxygen_bond_angstrom": 2.21, "share_of_its_oxygens_on_Si": 0.37, "share_of_its_oxygens_on_Hf": 0.56}, "Dy": {"effective_coordination_number": 5.53, "oxygen_bond_angstrom": 2.302, "share_of_its_oxygens_on_Si": 0.38, "share_of_its_oxygens_on_Hf": 0.54}}, "Si_O_Si_bridges": 42, "oxygens_on_one_Si": 12, "O_O_bonds": 0}, "structure_from_the_learned_potentials": {"cell_angstrom": [10.5, 10.5, 29.0], "elements": "Si O O Si O O O O O O O O O O Si O O O O Si O Si O Si O O O Si O O Si O Si Si O O O O O Si O O Si Si Si Si Si O O O O O O Si Si O O O Si Si Si Si O O O O O O Si Si O O O O Hf O O Hf Hf O O Hf O O O O O Hf Hf O O Hf Hf O O Hf O O O O O Hf O O O Hf Hf Hf O O Hf O O O Hf O O O O O O O O Hf O Hf Hf Hf Hf O O O O O O O O Hf Hf Hf Hf O O O O O Ce O O O O O O O Ce O Dy Ce O Ce O Ce Ce O O Dy O", "tags": "10011111001101001000000010101101100110010001010000011001001111001111100122122122222111111222112121112121222112121222112211221121211122121222111111111111111111111111111", "positions_angstrom": [[5.804, 5.165, 9.574], [6.033, 1.217, 6.061], [3.886, 8.082, 8.377], [4.946, 4.166, 12.054], [1.941, 9.097, 13.417], [9.613, 7.239, 10.743], [0.024, 0.658, 9.131], [6.98, 4.095, 9.557], [4.447, 2.524, 7.788], [1.002, 2.716, 5.024], [5.581, 3.909, 15.665], [7.749, 1.928, 10.898], [8.086, 0.843, 7.747], [1.509, 7.652, 9.529], [3.244, 1.565, 8.317], [6.092, 9.52, 7.593], [1.02, 5.813, 11.618], [9.304, 9.105, 7.796], [6.905, 5.936, 5.79], [1.547, 9.244, 5.628], [5.449, 5.414, 8.04], [9.769, 4.477, 8.257], [0.288, 3.91, 7.156], [2.596, 6.413, 5.751], [6.552, 10.255, 12.117], [10.462, 9.365, 5.349], [8.436, 10.1, 10.206], [6.982, 0.121, 6.763], [4.933, 8.136, 12.149], [4.656, 4.424, 10.471], [2.14, 1.703, 5.639], [8.658, 4.223, 11.586], [6.019, 6.952, 11.984], [4.805, 9.402, 8.564], [7.857, 9.764, 5.695], [9.218, 3.218, 9.08], [3.892, 0.012, 12.187], [8.753, 5.523, 7.566], [1.642, 5.239, 5.153], [2.248, 1.865, 15.135], [5.622, 3.816, 5.888], [9.032, 7.354, 5.732], [8.516, 5.862, 6.002], [7.928, 0.427, 11.52], [4.952, 2.414, 6.237], [1.046, 1.218, 10.281], [9.152, 8.893, 6.16], [4.192, 6.049, 5.731], [2.104, 0.169, 5.087], [2.278, 7.878, 5.046], [9.487, 4.816, 5.142], [2.508, 1.784, 9.731], [1.418, 0.036, 11.318], [5.515, 5.344, 6.404], [2.284, 7.912, 8.128], [5.271, 9.627, 10.058], [2.138, 6.531, 7.306], [2.01, 1.713, 7.275], [9.105, 10.441, 8.742], [2.329, 10.431, 12.658], [0.467, 6.588, 10.239], [8.182, 3.362, 10.302], [3.814, 0.082, 8.155], [1.738, 9.137, 7.231], [0.212, 5.347, 9.23], [8.664, 0.697, 12.949], [6.216, 6.509, 10.412], [0.454, 2.441, 11.151], [5.121, 9.658, 11.652], [0.465, 4.179, 5.566], [3.65, 2.209, 5.289], [7.34, 7.4, 12.761], [7.18, 10.147, 23.91], [1.932, 3.136, 23.927], [6.882, 8.399, 19.665], [1.932, 10.14, 23.915], [4.376, 6.632, 23.976], [1.759, 8.416, 19.695], [5.805, 3.136, 22.435], [9.62, 3.139, 23.973], [7.18, 3.143, 23.903], [0.56, 10.141, 22.443], [9.621, 6.643, 23.967], [0.897, 10.125, 20.458], [3.063, 7.791, 18.344], [2.18, 9.369, 16.104], [5.358, 1.213, 18.178], [6.725, 1.393, 19.664], [4.553, 6.538, 18.044], [1.932, 6.643, 23.925], [4.376, 3.13, 23.971], [0.562, 3.142, 22.452], [7.154, 5.318, 16.144], [7.951, 7.188, 16.101], [9.945, 4.89, 22.158], [1.935, 4.764, 19.785], [1.968, 8.388, 21.963], [5.565, 8.347, 18.17], [8.155, 1.83, 18.494], [3.546, 3.903, 12.778], [7.216, 8.39, 21.958], [9.169, 7.875, 17.609], [9.943, 8.392, 22.152], [8.171, 6.757, 19.018], [1.971, 4.893, 21.97], [8.474, 8.391, 23.54], [3.224, 1.383, 23.548], [9.638, 3.148, 18.435], [1.051, 6.588, 20.244], [7.218, 4.898, 21.954], [0.777, 10.398, 17.127], [4.375, 10.133, 23.974], [5.907, 6.652, 20.314], [9.621, 10.141, 23.966], [8.471, 1.391, 23.537], [7.215, 1.391, 21.952], [3.766, 5.282, 19.398], [6.046, 3.208, 20.21], [9.944, 1.394, 22.153], [4.688, 1.384, 22.152], [6.193, 4.966, 18.011], [8.846, 4.177, 19.826], [4.694, 4.887, 22.16], [3.224, 8.382, 23.549], [6.337, 9.693, 15.369], [1.757, 1.368, 19.823], [8.472, 4.89, 23.54], [7.134, 5.051, 19.826], [5.806, 10.136, 22.441], [0.741, 3.127, 20.364], [6.037, 10.12, 20.359], [2.2, 3.502, 14.908], [1.968, 1.395, 21.964], [4.692, 8.384, 22.158], [0.848, 1.482, 15.836], [7.182, 6.642, 23.919], [9.86, 9.375, 16.056], [0.562, 6.641, 22.448], [5.811, 6.637, 22.446], [3.227, 4.884, 23.554], [1.03, 8.119, 14.908], [8.172, 9.338, 18.526], [3.529, 1.49, 16.071], [0.319, 1.436, 18.432], [2.173, 1.301, 13.574], [3.359, 5.05, 16.876], [4.507, 3.16, 17.663], [5.307, 6.539, 16.01], [9.802, 7.913, 13.875], [8.885, 4.206, 16.774], [7.728, 4.896, 14.226], [2.002, 6.322, 14.641], [3.026, 2.814, 19.153], [6.086, 3.153, 12.538], [8.048, 3.029, 13.457], [5.331, 5.654, 12.71], [4.24, 9.957, 17.12], [1.368, 3.837, 12.485], [0.369, 8.7, 18.356], [7.924, 9.049, 14.536], [2.553, 10.446, 18.533], [4.0, 5.291, 14.854], [0.653, 4.879, 15.978], [0.831, 4.424, 18.082], [10.248, 4.254, 13.803], [9.244, 6.248, 12.592], [0.174, 6.818, 16.442]]}, "structure_after_r2SCAN": {"cell_angstrom": [10.5, 10.5, 29.0], "elements": "Si O O Si O O O O O O O O O O Si O O O O Si O Si O Si O O O Si O O Si O Si Si O O O O O Si O O Si Si Si Si Si O O O O O O Si Si O O O Si Si Si Si O O O O O O Si Si O O O O Hf O O Hf Hf O O Hf O O O O O Hf Hf O O Hf Hf O O Hf O O O O O Hf O O O Hf Hf Hf O O Hf O O O Hf O O O O O O O O Hf O Hf Hf Hf Hf O O O O O O O O Hf Hf Hf Hf O O O O O Ce O O O O O O O Ce O Dy Ce O Ce O Ce Ce O O Dy O", "tags": "10011111001101001000000010101101100110010001010000011001001111001111100122122122222111111222112121112121222112121222112211221121211122121222111111111111111111111111111", "positions_angstrom": [[5.734, 5.173, 9.578], [6.033, 1.217, 6.061], [3.886, 8.082, 8.377], [4.804, 4.18, 12.022], [1.894, 9.098, 13.411], [9.573, 7.227, 10.7], [0.029, 0.656, 9.097], [6.913, 4.115, 9.581], [4.447, 2.524, 7.788], [1.002, 2.716, 5.024], [5.4, 3.918, 15.639], [7.591, 1.911, 10.8], [8.086, 0.843, 7.747], [1.503, 7.645, 9.53], [3.244, 1.565, 8.317], [6.092, 9.52, 7.593], [0.967, 5.816, 11.623], [9.304, 9.105, 7.796], [6.905, 5.936, 5.79], [1.547, 9.244, 5.628], [5.449, 5.414, 8.04], [9.769, 4.477, 8.257], [0.288, 3.91, 7.156], [2.596, 6.413, 5.751], [6.545, 10.233, 12.127], [10.462, 9.365, 5.349], [8.452, 10.112, 10.213], [6.982, 0.121, 6.763], [4.858, 8.161, 12.15], [4.548, 4.448, 10.436], [2.14, 1.703, 5.639], [8.605, 4.157, 11.587], [5.908, 6.948, 11.985], [4.805, 9.402, 8.564], [7.857, 9.764, 5.695], [9.166, 3.229, 9.068], [3.871, 0.041, 12.211], [8.753, 5.523, 7.566], [1.642, 5.239, 5.153], [2.074, 1.868, 15.106], [5.622, 3.816, 5.888], [9.032, 7.354, 5.732], [8.516, 5.862, 6.002], [7.877, 0.46, 11.482], [4.952, 2.414, 6.237], [1.039, 1.205, 10.255], [9.152, 8.893, 6.16], [4.192, 6.049, 5.731], [2.104, 0.169, 5.087], [2.278, 7.878, 5.046], [9.487, 4.816, 5.142], [2.5, 1.79, 9.73], [1.408, 0.02, 11.289], [5.515, 5.344, 6.404], [2.284, 7.912, 8.128], [5.258, 9.652, 10.064], [2.138, 6.531, 7.306], [2.01, 1.713, 7.275], [9.104, 10.442, 8.733], [2.295, 10.428, 12.646], [0.448, 6.588, 10.228], [8.109, 3.341, 10.273], [3.814, 0.082, 8.155], [1.738, 9.137, 7.231], [0.217, 5.323, 9.244], [8.613, 0.836, 12.889], [6.13, 6.516, 10.422], [0.406, 2.414, 11.12], [5.09, 9.679, 11.653], [0.465, 4.179, 5.566], [3.65, 2.209, 5.289], [7.242, 7.346, 12.76], [6.921, 10.138, 23.868], [1.673, 3.127, 23.885], [6.676, 8.399, 19.637], [1.673, 10.132, 23.873], [4.116, 6.624, 23.934], [1.539, 8.418, 19.685], [5.545, 3.127, 22.394], [9.36, 3.131, 23.931], [6.92, 3.134, 23.861], [0.3, 10.132, 22.402], [9.362, 6.634, 23.925], [0.625, 10.115, 20.413], [2.912, 7.829, 18.371], [2.02, 9.361, 16.1], [5.114, 1.222, 18.17], [6.496, 1.387, 19.635], [4.37, 6.542, 18.068], [1.673, 6.634, 23.884], [4.116, 3.122, 23.929], [0.302, 3.133, 22.41], [6.958, 5.306, 16.147], [7.796, 7.155, 16.079], [9.686, 4.882, 22.116], [1.688, 4.748, 19.759], [1.709, 8.38, 21.922], [5.397, 8.344, 18.12], [7.917, 1.827, 18.449], [3.408, 3.903, 12.745], [6.957, 8.381, 21.917], [8.981, 7.857, 17.62], [9.684, 8.383, 22.11], [7.97, 6.731, 19.0], [1.712, 4.884, 21.929], [8.215, 8.382, 23.499], [2.965, 1.374, 23.507], [9.417, 3.124, 18.408], [0.82, 6.581, 20.184], [6.959, 4.89, 21.912], [0.585, 10.38, 17.088], [4.116, 10.124, 23.932], [5.646, 6.65, 20.229], [9.362, 10.132, 23.924], [8.212, 1.382, 23.496], [6.956, 1.383, 21.91], [3.523, 5.244, 19.348], [5.809, 3.201, 20.158], [9.684, 1.385, 22.112], [4.429, 1.375, 22.11], [5.983, 4.945, 17.986], [8.617, 4.159, 19.785], [4.434, 4.878, 22.119], [2.965, 8.374, 23.507], [6.23, 9.725, 15.342], [1.504, 1.354, 19.796], [8.212, 4.882, 23.499], [6.917, 5.037, 19.806], [5.547, 10.128, 22.399], [0.466, 3.109, 20.309], [5.8, 10.107, 20.311], [2.011, 3.503, 14.865], [1.709, 1.387, 21.922], [4.433, 8.376, 22.116], [0.66, 1.448, 15.752], [6.922, 6.633, 23.878], [9.669, 9.37, 16.028], [0.303, 6.633, 22.407], [5.551, 6.628, 22.404], [2.968, 4.875, 23.512], [0.908, 8.122, 14.867], [7.999, 9.324, 18.522], [3.317, 1.517, 16.091], [0.108, 1.421, 18.363], [2.086, 1.3, 13.547], [3.16, 5.04, 16.855], [4.265, 3.173, 17.684], [5.13, 6.537, 16.01], [9.716, 7.893, 13.829], [8.69, 4.196, 16.738], [7.559, 4.892, 14.212], [1.822, 6.311, 14.608], [2.789, 2.801, 19.178], [5.964, 3.179, 12.479], [7.904, 3.044, 13.441], [5.171, 5.666, 12.696], [4.024, 9.939, 17.175], [1.225, 3.822, 12.474], [0.18, 8.688, 18.32], [7.779, 9.0, 14.546], [2.332, 10.435, 18.54], [3.841, 5.288, 14.834], [0.446, 4.901, 15.946], [0.621, 4.391, 18.031], [10.098, 4.294, 13.786], [9.156, 6.252, 12.543], [0.023, 6.842, 16.426]]}, "notes_on_the_results": {"known_limit": "Where our DFT code holds a lanthanide's 4f shell in the core, it uses pslibrary's PAW files with an added f projector. That projector was set by agreement with VASP, so a repeat in VASP isn't wholly independent. "}, "run_times": ["melt and quench of 2 cells with the learned potential PET-MAD, 64 runs (167 atoms): 2,269 to 6,037 s each on 4 vCPUs (AMD EPYC, Intel Xeon).", "r²SCAN relaxation in our DFT code, 127 runs (167 atoms): 453 to 4,989 s each on 16 vCPUs (AMD EPYC, Intel Xeon).", "HSE06 single point in our DFT code, 4 runs (167 atoms): 740 to 1,771 s each on 16 vCPUs (Intel Xeon).", "r²SCAN relaxation in our DFT code, with no result as it passed its time limit: 21,604 s on 16 vCPUs (Intel Xeon)."]}